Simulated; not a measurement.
{"formula": "Li3Ni2RuO6", "space_group": "C2/m", "property": "orbital make-up of the electronic states", "method": {"name": "r²SCAN+U (U = 2.4 eV on Ni), with Löwdin's projections of the states", "program": "our DFT code", "known_error": "In our tests on eleven compounds of Cr to Ni, VASP's U, which acts on other orbitals than our DFT code's, gave the d states 1 to 9 points more of the valence edge, in one made the lowest empty state another band's, and moved the d states' centre up by up to 0.4 eV and the anion's p down by up to 0.6 in the five where those were compared, while another choice of orbitals often changes a share by 10 to 60% of itself."}, "notes": ["Our DFT code projects the states on free atoms' orbitals, made orthogonal by Löwdin's method, and our own script averages over energy, so counts and shares are approximate.", "A shell's centre is the mean energy of the middle 80% of its filled states, over all its element's atoms, and its marks are the means around their 10% and 90% points. Its count includes its share of the bonds, so a formally empty shell has one too.", "What a shell has below the lowest energy that is counted, as in the 2s bands of N, O and F, is left out, so its count can be short.", "Energies are from the valence-band top, and states are counted down to −12 eV. A shell may have gaps between its marks, so its centre is a mean and needn't be a level. Weight in a distant band can pull a mark far out, and the centre too.", "The U lowers the filled states of the shell that it acts on and raises the empty ones, so these figures depend on its size.", "The shares of the highest filled and the lowest empty state are means over any states that are degenerate with them. Those within 0.3 eV can differ, since a flatter band nearby can outweigh that state.", "The rest of the states lies in shells that aren't named, such as most elements' outer s, or in no orbital, as between the atoms. Most metals' empty p shells aren't projected on, so their neighbours' counts and shares take in part of that weight.", "The remaining notes are on the crystal's structure and ground state.", "r²SCAN+U can choose the wrong magnetic order, or give one to a crystal that really has none."], "caution": "The crystal's structure or ground state is in some doubt; see the notes after the results.", "structure": {"cell": {"a": 5.123, "b": 8.864, "c": 5.071, "beta": 109.84}, "sites": [["Li", "2a", 0, 0, 0], ["Li", "4g", 0, 0.3313, 0], ["Ni", "4h", 0, 0.1667, 0.5], ["Ru", "2d", 0, 0.5, 0.5], ["O", "4i", 0.2591, 0, 0.7288], ["O", "8j", 0.2366, 0.341, 0.733]], "relaxed_in": "r²SCAN+U (U = 2.4 eV on Ni)", "starting_structure": "a calculated one from the Alexandria database"}, "values": {"filled_shells": {"Ni 3d": {"electrons_per_atom": 8.2, "centre_eV": -2.76, "lower_mark_eV": -5.4, "upper_mark_eV": -0.9}, "Ru 4d": {"electrons_per_atom": 5.6, "centre_eV": -4.29, "lower_mark_eV": -6.4, "upper_mark_eV": -0.5}, "O 2p": {"electrons_per_atom": 5.1, "centre_eV": -3.18, "lower_mark_eV": -5.8, "upper_mark_eV": -0.7}}, "shares_within_0.3_eV_of_the_valence_band_top_percent": {"O 2p": 68, "Ni 3d": 22, "Ru 4d": 7, "the rest": 2}, "shares_within_0.3_eV_of_the_conduction_band_bottom_percent": {"Ru 4d": 68, "O 2p": 25, "Ni 3d": 2, "the rest": 6}, "shares_of_the_highest_filled_state_percent": {"O 2p": 75, "Ni 3d": 24, "the rest": 1}, "shares_of_the_lowest_empty_state_percent": {"Ru 4d": 74, "O 2p": 17, "Ni 3d": 1, "the rest": 8}}, "ground_state": {"method": "r²SCAN+U", "program": "our DFT code", "energy_above_hull_meV_per_atom": 0, "magnetic_order": "antiferromagnetic"}, "notes_on_the_results": {"notes": ["The remaining notes are on the crystal's structure and ground state.", "The crystal has moments on Ru, which has no U, and in our tests on such compounds the gap in r²SCAN+U was typically a third of HSE06's.", "The ground state leaves out spin–orbit coupling, which is strong on Ru, and can change or remove the moments, and with them the order and any gap."]}, "run_times": {"this_property": ["Our DFT code, r²SCAN+U single point with density of states (24 atoms, 108 k-points, 1,014-point k-mesh for the density of states, spin-polarised): 2.5 min on 16 vCPUs (Intel Xeon)."]}}